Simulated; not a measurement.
{"step": "Si–H + H₂O → Si–OH + H₂", "site": "a dangling bond on Si, backed by three C", "place": "0.8 Å into the 4H-SiC from interface 1, the Si face, (0001), of 4H-SiC under SiO₂", "stack": "SiO₂ on the polar faces of 4H-SiC", "series": ["a molecule that takes the H off one passivated site (at H183, a dangling bond on Si, backed by three C) in a stack of SiO₂ on the polar faces of 4H-SiC, by the molecule", "water at one passivated site (at H183, a dangling bond on Si, backed by three C) in a stack of SiO₂ on the polar faces of 4H-SiC, by the passivant", "the step X–H + H₂O → X–OH + H₂ (X is the site's own atom), at the dangling bonds in a stack of SiO₂ on the polar faces of 4H-SiC"], "model": "The clean cell has 282 atoms and is 11.1 × 11.1 Å in the plane. It repeats 15 Å of 4H-SiC and 11 Å of amorphous SiO₂, with no vacuum. In the plane the 4H-SiC has r²SCAN's lattice constant (a = 3.078 Å). The film is one small, fully bonded network of about 2.2 g/cm³, which stands in for the glass. Interface 1 has 11 Si–O bonds to the film, with one C adatom on three Si. Interface 2 has eight C–Si and three C–O bonds to the film. The cell is one of 48 networks that were annealed by switching bonds under a model of springs, with eight H atoms on chosen sorts of site. The learned potential PET-MAD relaxed the lowest, and r²SCAN chose among eight for a low energy, a clean gap, a small field in the channel and a usual density. The cell was aged until 47 anneals and pushes with PET-MAD proposed nothing that r²SCAN put 0.01 eV lower. r²SCAN then relaxed its atoms and its period. A real interface has many local structures, and this is only one.", "method": "Plane-wave PAW DFT in our DFT code, with waves that fade out about a cutoff of 510 eV and end at 561, the one k-point (¼, ¼, ¼) and 0.01 eV of Gaussian smearing. A model of springs sketched routes for this step, with its possible partners and the sides from which they meet. A learned potential followed those, and proposed 2 routes. The meta-GGA r²SCAN took a single point at each one's top, and relaxed the ends of each, with all atoms free in a fixed lattice. It ran a climbing-image nudged elastic band of five inner images on 2 of them, and the one with about the lowest top is given, with a preference for the named bonds and for low ends. The screened hybrid HSE06 then relaxed that route's ends and band again. The values in the double range-separated hybrid HISS are single points on HSE06's structures. The values in r²SCAN+rVV10 and the GGA RPBE are single points on r²SCAN's structures. The periodic images of each stage's fitted dipole are removed by this study's own model of layered dielectrics. Every functional's start, top and end were solved with a search for lower electronic states. This is one step at one site of one model, and another mechanism can be lower. The energies have no vibrations, tunnelling or temperature.", "known_errors": "Against 10 measured activation energies of H₂'s reaction with dangling bonds and of the H's loss, with zero-point terms, HSE06 was 0.35 eV off on average (16% of their size). That missed our marks, but beat predicting no change between like cases. The others' mean misses were: HISS 0.36 eV (17%), r²SCAN 0.39 eV (18%). At the Si and Ge of a channel, its barriers counted from H₂ in the gas were on average 0.33 eV too low (21%), and its energies to free an H atom 0.48 eV too high (18%). Some of the measured barriers count from H₂ dissolved in the oxide, which could move that first error by 0.1 eV (6%) either way. Those are all in Si, SiGe, SiC or SiO₂, and no other material's, passivant's or step's energy was checked. In 162 cases drawn at random, a wider search from another seed found a top over 0.1 eV lower in r²SCAN for 11, by up to 1.05 eV (65% of its barrier). In 124 cases, VASP's r²SCAN barrier on the same structures differed by 0.01 eV on average (0.9%).", "conventions": "The reaction energy is the end's less the start's. Each is this route's own local minimum, with the reactants or the products side by side, and their lowest form can lie well under it. Atoms keep their numbers in the clean stack, but for added ones and the site's own H, which follow those, and z runs across the layers. Each near atom is given in one periodic image, so a bond may cross the cell's edge. An IAO charge is an atom's charge in our DFT code's intrinsic atomic orbitals.", "bonds_in_HSE06": {"broken": ["Si171–H283", "O284–H286"], "formed": ["Si171–O284", "H283–H286"]}, "barrier_eV": {"HSE06": 2.07, "HISS": 2.19, "r²SCAN": 1.92, "r²SCAN+rVV10": 1.89, "RPBE": 1.9}, "reverse_barrier_eV": {"HSE06": 2.07, "HISS": 2.2, "r²SCAN": 2.0, "r²SCAN+rVV10": 1.98, "RPBE": 1.86}, "reaction_energy_eV": {"HSE06": 0.0, "HISS": -0.01, "r²SCAN": -0.08, "r²SCAN+rVV10": -0.09, "RPBE": 0.04}, "eV over the neutral passivated site alone and H₂O in the gas": {"start": {"HSE06": -0.18, "HISS": -0.26, "r²SCAN": -0.41, "r²SCAN+rVV10": -0.64, "RPBE": 0.24}, "top": {"HSE06": 1.89, "HISS": 1.92, "r²SCAN": 1.51, "r²SCAN+rVV10": 1.26, "RPBE": 2.14}, "end": {"HSE06": -0.18, "HISS": -0.28, "r²SCAN": -0.49, "r²SCAN+rVV10": -0.72, "RPBE": 0.28}}, "agreement_of_the_functionals": {"spread_of_the_barrier": "0.30 eV, or 14% of HSE06's barrier", "all_give_the_reaction_energy_one_sign": false}, "paths": {"HSE06": {"distance_along_it_angstrom": [0.0, 1.66, 3.79, 5.76, 7.67, 9.32, 11.31], "uncorrected_energy_eV": [0.0, 0.38, 2.07, 1.77, 1.66, 1.16, 0.0], "lengths_angstrom": {"Si171–H283": [1.45, 1.48, 3.1, 4.2, 5.01, 4.96, 4.98], "Si171–O284": [3.35, 2.99, 3.08, 3.08, 3.02, 1.81, 1.63], "H283–H286": [2.21, 1.44, 0.74, 0.74, 0.74, 0.74, 0.74], "O284–H286": [0.97, 0.98, 2.42, 2.88, 3.79, 4.24, 4.06]}}, "r²SCAN": {"distance_along_it_angstrom": [0.0, 1.95, 3.86, 5.98, 7.74, 9.45, 11.42], "uncorrected_energy_eV": [0.0, 1.06, 1.92, 1.6, 1.5, 1.02, -0.08], "lengths_angstrom": {"Si171–H283": [1.45, 1.58, 3.07, 4.35, 4.95, 4.91, 4.96], "Si171–O284": [3.33, 2.85, 3.08, 3.08, 3.04, 1.81, 1.63], "H283–H286": [2.25, 1.07, 0.74, 0.74, 0.74, 0.74, 0.74], "O284–H286": [0.97, 1.21, 2.42, 2.8, 3.76, 4.08, 4.01]}}}, "hydrogen's_vibrations_in_r²SCAN": {"moving_atoms_with_all_others_held": ["H283", "H286"], "harmonic_modes_per_cm": {"start": [511, 776, 898, 1176, 2397, 3580], "top": ["269i", 388, 422, 501, 781, 4454], "end": [114, 260, 287, 320, 383, 4453]}, "zero_point_energy_to_add_eV": {"barrier": {"H": -0.173, "D": -0.122}, "reverse_barrier": {"H": 0.045, "D": 0.032}, "reaction_energy": {"H": -0.218, "D": -0.154}}}, "rates": {"about": "Estimates as (kT/h) exp(−barrier/kT), with any zero-point term above, and with no entropy or tunnelling. They are for atoms that already lie as at that end, so the supply of a reactant isn't in them. A barrier under 0.15 eV has none, nor has a path with no top between its ends, or an end that is held or that lies over a dip. The isotope ratio is from the harmonic partition functions of the modes above. An error of 0.1 eV is a factor of 18 at 125 °C, and of 6 at 400 °C.", "forward at 125 °C": {"log10_per_second": {"HSE06": -11.1, "HISS": -12.6, "r²SCAN": -9.2, "r²SCAN+rVV10": -8.8, "RPBE": -8.9}, "spread_in_decades": 3.8, "rate_over_that_with_D_for_every_moving_H": 3.4}, "forward at 400 °C": {"log10_per_second": {"HSE06": -1.1, "HISS": -2.0, "r²SCAN": 0.1, "r²SCAN+rVV10": 0.3, "RPBE": 0.2}, "spread_in_decades": 2.3, "rate_over_that_with_D_for_every_moving_H": 1.9}, "reverse at 125 °C": {"log10_per_second": {"HSE06": -13.9, "HISS": -15.5, "r²SCAN": -13.0, "r²SCAN+rVV10": -12.7, "RPBE": -11.2}, "spread_in_decades": 4.3, "rate_over_that_with_D_for_every_moving_H": 1.2}, "reverse at 400 °C": {"log10_per_second": {"HSE06": -2.7, "HISS": -3.7, "r²SCAN": -2.2, "r²SCAN+rVV10": -2.0, "RPBE": -1.1}, "spread_in_decades": 2.6, "rate_over_that_with_D_for_every_moving_H": 1.3}}, "electrons_in_HSE06": {"gap of 4H-SiC, eV": 3.13, "start": {"iao_charges": {"H283": -0.11, "O284": -0.74, "H285": 0.4, "H286": 0.4, "Si171": 0.9}}, "top": {"iao_charges": {"H283": 0.0, "O284": -0.87, "H285": 0.4, "H286": 0.0, "Si171": 1.2}, "localised orbitals over the valence edge of 4H-SiC": [{"eV": 2.74, "spin": "both", "filling": 0.0, "largest_shares": {"Si171": 0.37}}]}, "end": {"iao_charges": {"H283": -0.01, "O284": -0.84, "H285": 0.4, "H286": 0.0, "Si171": 1.27}}}, "ends_in_HSE06": {"start": [{"atom": "H283", "bonds_angstrom": {"Si171": 1.452}}, {"atom": "O284", "bonds_angstrom": {"H285": 0.96, "H286": 0.966}, "bond_angles_degrees": [105.3]}, {"atom": "H285", "bonds_angstrom": {"O284": 0.96}}, {"atom": "H286", "bonds_angstrom": {"O284": 0.966}}, {"atom": "Si171", "bonds_angstrom": {"H283": 1.452, "C156": 1.882, "C153": 1.889, "C155": 1.897}, "bond_angles_degrees": [104.8, 105.4, 109.2, 112.2, 112.3, 112.7]}], "end": [{"atom": "H283", "bonds_angstrom": {"H286": 0.741}}, {"atom": "O284", "bonds_angstrom": {"H285": 0.968, "Si171": 1.631}, "bond_angles_degrees": [116.6]}, {"atom": "H285", "bonds_angstrom": {"O284": 0.968}}, {"atom": "H286", "bonds_angstrom": {"H283": 0.741}}, {"atom": "Si171", "bonds_angstrom": {"O284": 1.631, "C153": 1.877, "C156": 1.878, "C155": 1.905}, "bond_angles_degrees": [100.8, 107.3, 107.7, 111.9, 113.2, 115.9]}]}, "near_atoms_in_HSE06_angstrom": {"start": {"H286": [-0.92, -0.94, 0.12], "H283": [0.86, -0.33, -1.04], "O264": [1.98, -0.73, 0.72], "O277": [-2.02, 0.43, -0.88], "H285": [-1.05, -2.29, 0.83], "O284": [-0.52, -1.82, 0.18], "Si220": [2.62, 0.75, 0.74], "O236": [1.63, 1.6, 1.7], "O225": [0.21, 2.7, -0.84], "Si171": [0.97, -0.44, -2.48], "Si211": [1.86, -2.35, 0.72], "Si179": [-1.97, 0.3, -2.52], "C153": [-0.75, -0.98, -3.05], "O241": [2.87, 1.45, -0.71], "C156": [1.42, 1.29, -3.08], "O281": [1.04, -2.93, 2.0], "O247": [-2.63, -1.03, 2.37], "Si178": [-1.38, -2.72, -2.48], "O226": [1.65, -3.09, -0.71], "C155": [2.32, -1.65, -3.02], "O221": [-0.39, 2.51, 3.29], "Si174": [3.09, 1.71, -2.33], "Si168": [1.79, -3.32, -2.33], "H182": [-2.95, -3.1, -0.15], "C181": [-2.89, -3.12, -1.24], "Si203": [-2.9, -2.44, 3.16], "Si138": [-0.72, -0.95, -4.96], "O244": [-2.83, -3.71, 2.15], "O270": [-1.81, -2.66, 4.32], "O231": [0.59, -0.81, 5.41], "Si140": [2.3, -1.67, -4.91]}, "top, those over 0.1 Å from the start": {"H286": [0.0, 0.0, 0.0], "H283": [-0.03, 0.74, -0.03], "O264": [1.99, -0.77, 0.48], "O277": [-2.15, 0.44, -0.9], "H285": [-1.2, -2.1, -0.02], "O284": [-0.56, -2.25, -0.71], "Si171": [0.96, -0.46, -2.71], "Si211": [1.99, -2.39, 0.68], "Si178": [-1.32, -2.69, -2.18], "O226": [1.87, -3.23, -0.7], "H182": [-3.27, -3.2, -0.1], "C181": [-3.09, -3.18, -1.17]}, "end, those over 0.1 Å from the start": {"H286": [0.04, -0.52, 3.15], "H283": [0.04, -0.29, 2.44], "O264": [2.2, -0.84, 0.91], "H285": [-0.29, -0.04, -0.61], "O284": [0.61, -0.31, -0.86], "Si211": [2.0, -2.42, 0.76], "O226": [1.56, -3.04, -0.68]}}, "other_routes_in_r²SCAN": ["Its top lies 0.24 eV over the given one's."], "run_times": ["r²SCAN relaxation in our DFT code (282 atoms): 48 s on 16 vCPUs (AMD EPYC).", "r²SCAN single point with a search for lower states in our DFT code, 4 runs (282 to 285 atoms): 100 to 200 s each on 16 vCPUs (AMD EPYC, Intel Xeon).", "sketches of the reaction's routes from a model of springs: 4 s on 2 vCPUs (AMD EPYC).", "searches for saddles and their ends with a learned potential, and not DFT (285 atoms): 34 s on one shared H100.", "r²SCAN single point in our DFT code, 2 runs (285 atoms): 117 to 118 s each on 16 vCPUs (Intel Xeon).", "r²SCAN relaxation of a reaction's end in our DFT code, 4 runs (285 atoms): 142 to 249 s each on 16 vCPUs (AMD EPYC 9755, Intel Xeon, Intel Xeon 6975P-C).", "r²SCAN elastic band in our DFT code, 2 runs (285 atoms): 1,950 to 2,357 s each on 16 vCPUs (Intel Xeon).", "HSE06 relaxation in our DFT code (282 atoms): 221 s on 16 vCPUs (AMD EPYC).", "HSE06 single point with a search for lower states in our DFT code (282 atoms): 29 s on one H200.", "HSE06 relaxation of a reaction's end in our DFT code, 2 runs (285 atoms): 621 to 829 s each on 16 vCPUs (Intel Xeon).", "HSE06 elastic band in our DFT code (285 atoms): 2,349 s on 32 vCPUs (AMD EPYC).", "HSE06 single point with a search for lower states in our DFT code, 3 runs (285 atoms): 30 s each on one H100.", "HISS single point with a search for lower states in our DFT code, 3 runs (285 atoms): 45 to 46 s each on one H100.", "HISS single point with a search for lower states in our DFT code (282 atoms): 53 s on one H200.", "RPBE single point with a search for lower states in our DFT code, 4 runs (282 to 285 atoms): 92 to 180 s each on 16 vCPUs (AMD EPYC, AMD EPYC 9755, Intel Xeon).", "r²SCAN+rVV10 single point with a search for lower states in our DFT code, 4 runs (282 to 285 atoms): 80 to 186 s each on 16 vCPUs (AMD EPYC, AMD EPYC 9755, Intel Xeon).", "r²SCAN displacements of hydrogen in our DFT code, 3 runs (285 atoms): 288 to 514 s each on 16 vCPUs (AMD EPYC, Intel Xeon)."]}